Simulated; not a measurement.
{"formula": "Cs2LiCrI6", "space_group": "P-3m1", "property": "Bader charges", "method": {"name": "r²SCAN+U+rVV10 (U = 1 eV on Cr), with Bader's analysis of the density", "program": "our DFT code", "known_error": "In our tests on over 100 crystals, our DFT code's and VASP's mean charges of an element differed by 0.01 e in the median, and by about 0.3 e at most, in perchlorates, where our DFT code's match a calculation with all the electrons."}, "notes": ["A Bader charge is not an oxidation state: in a salt it's usually smaller, and in an alloy it also counts how the atoms share the space.", "Our own script averages the atoms' charges, and gives any maximum of the density on a bond between two like atoms of a non-metal or metalloid to those atoms.", "The values leave out spin–orbit coupling.", "The remaining notes are on the crystal's structure and ground state.", "In our tests on five chlorides and bromides, the gap in r²SCAN with a U was up to 1.5 eV too narrow.", "r²SCAN+U+rVV10 can choose the wrong magnetic order, or give one to a crystal that really has none."], "structure": {"cell": {"a": 8.036, "c": 6.849}, "sites": [["Cs", "2d", "1/3", "2/3", 0.2556], ["Li", "1a", 0, 0, 0], ["Cr", "1b", 0, 0, 0.5], ["I", "6i", 0.1626, 0.8374, 0.7326]], "relaxed_in": "r²SCAN+U+rVV10 (U = 1 eV on Cr)", "starting_structure": "a calculated one, made by putting other elements into a structure from the Materials Project or the Crystallography Open Database and relaxing it with the learned potential PET-OMat"}, "values": {"mean_charges_e": {"Cs": 0.84, "Li": 0.9, "Cr": 1.27, "I": -0.64}, "mean_basin_volumes_Å3": {"Cs": 40.3, "Li": 3.9, "Cr": 11.7, "I": 47.8}}, "ground_state": {"method": "r²SCAN+U+rVV10", "program": "our DFT code", "energy_above_hull_meV_per_atom": 0, "magnetic_order": "antiferromagnetic"}, "run_times": {"this_property": ["Our DFT code, r²SCAN+U+rVV10 single point with Bader charges (20 atoms, 72 k-points, spin-polarised): 2.0 min on 16 vCPUs (Intel Xeon)."]}}